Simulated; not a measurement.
{"subject": "a clean grain boundary", "material": "HfO2 (monoclinic)", "boundary": "(-111) twin boundary", "method": "Plane-wave PAW DFT in our DFT code, at 0 K, without vibrations or spin–orbit coupling. The cell is a periodic bicrystal of 120 atoms, with two equivalent boundaries about 16 Å apart. r²SCAN relaxed its atoms (to 0.01 eV/Å, from a shaken start in place of the program's test for saddles) and its third vector, with the other two held at r²SCAN's bulk lattice. The boundary's energy is the bicrystal's excess over the perfect crystal, on the same k-points in the plane. The work of separation is the energy to part one boundary into two faces in the same repeat, so it has no plastic work and no larger reconstruction. The faces are as the cut leaves them, and may keep part of the boundary. r²SCAN relaxed the faces on a coarser mesh, and their energy is on the bicrystal's. The values in HSE06 and PBEsol are single points on r²SCAN's structures, scaled evenly to each method's own bulk volume. The bicrystal's mesh has 9 k-points (7 in HSE06), a Gaussian smearing of 0.01 eV is extrapolated to none, and the smooth cutoff's middle is 540 eV in r²SCAN, 510 eV in HSE06 and 510 eV in PBEsol. The search for lower electronic states was on for these energies.", "search": "Potentials only proposed the structures. 1,698 trials, many with annealing, varied the grains' slide and the boundary's number of atoms, in repeats of up to 2 coincidence cells, at the crystal's own composition. Most ran on the learned potential NEP89, and the learned potential PET-MAD ranked the best. The first two searches, which were independent, ended on the same energy. r²SCAN relaxed 5 candidates, and this is the lowest that ended soundly, or the simplest within 0.003 J/m² plus 0.7% of it. The cut is the weakest that the potential found among 63 flat and wavy ones.", "lab_check": "Too few measurements could be compared to pass or fail our energies of oxides' boundaries. The mean error of r²SCAN was 0.83 J/m² for 2 loosely measured polycrystals, MgO and Al₂O₃ (45% of their size). Two or three ordered boundaries stood for each.", "our_tests": "These are of samples from all our crystals. Of 62 boundaries searched again, about three times as long and from other seeds, 4 fell by 3 to 5% in energy and no other by over 1%. In 30, grains 1.7 times as thick changed the energy by 1.3% on average (at most 6.5%), and the excess volume by 0.03 Å (10% of its mean). Relaxing 13 again, with no symmetry and the program's own tolerances and test for saddles, left 12 within 0.5%, while one grain of the other transformed. On six, VASP's r²SCAN was within 3% of our DFT code's in the work of separation, and in the energy within 4%, or 0.003 J/m² for a twin of 0.02.", "doubts": ["Its work of separation is an upper bound, as a larger repeat or a further search may find a weaker cut."], "geometry": {"relation": "The upper grain is the lower one turned by 180° about the boundary's normal.", "disorientation_deg": 105, "lower_grain's_directions": {"x": "[101]"}, "r²SCAN_lattice_constants_A": [5.113, 5.182, 5.295], "r²SCAN_beta_deg": 99.5, "space_group": "P2₁/c", "in_series": ["twins by 180° about the boundary's normal"]}, "boundary_energy_J_m2": {"r²SCAN": 0.937, "HSE06": 0.965, "PBEsol": 0.871}, "work_of_separation_J_m2": {"r²SCAN": 1.58, "HSE06": 1.32, "PBEsol": 1.47}, "agreement": "The methods agree on the sign of the boundary's energy, and span 10% of r²SCAN's value. The methods agree on the sign of the work of separation, and span 16% of r²SCAN's value.", "r²SCAN_form": {"about": "A bond joins unlike atoms within 2.81 Å, so any between like atoms go uncounted. An atom is disturbed if its nearest shells, of twelve or more atoms, lie, as a root mean square, over a tenth of the shortest bond from their places in either grain. A hole's radius is the distance from its middle to the nearest nucleus. Counts are for one boundary.", "excess_volume_A3_per_A2": -0.03, "repeat_in_coincidence_cells": 1, "repeat's_area_A2": 43.9, "the_boundary's_plane_is": "no mirror or glide plane", "disturbed_atoms_per_nm2": 41.0, "net_bonds_missing_per_nm2": 0.0, "bonds_cut_in_separation_per_nm2": 13.7, "shortest_distances_A": {"bicrystal": {"Hf–Hf": 3.26, "Hf–O": 1.99, "O–O": 2.4}, "bulk": {"Hf–Hf": 3.31, "Hf–O": 2.04, "O–O": 2.53}}, "roomiest_hole's_radius_A": {"bicrystal": 2.1, "bulk": 2.03}}, "r²SCAN_sites": {"about": "The 12 most disturbed of the boundary's unlike sites, and then the bulk's. The bulk's charges and moments are each element's mean.", "columns": ["element", "height_over_the_boundary_A", "in_each_repeat", "bonds", "shortest_bond_A", "mean_bond_A", "voronoi_volume_A3", "bader_charge_e"], "rows": [["O", -0.19, 1, 3, 1.99, 2.05, 11.9, -1.31], ["O", 0.03, 1, 4, 2.09, 2.35, 13.7, -1.39], ["O", 0.48, 1, 3, 2.08, 2.1, 12.9, -1.34], ["Hf", 0.63, 1, 7, 2.02, 2.15, 9.5, 2.71], ["Hf", 1.01, 1, 7, 2.1, 2.16, 9.7, 2.72], ["O", 0.35, 1, 4, 2.13, 2.17, 11.6, -1.37], ["Hf", 0.8, 1, 7, 2.08, 2.16, 9.4, 2.72], ["O", 1.21, 1, 3, 2.08, 2.11, 13.2, -1.34], ["O", -1.36, 1, 4, 2.18, 2.19, 11.8, -1.39], ["O", -1.59, 1, 4, 2.09, 2.2, 12.0, -1.38], ["O", -1.79, 1, 3, 2.03, 2.13, 13.9, -1.36], ["O", -1.0, 1, 3, 2.03, 2.11, 12.7, -1.33], ["Hf", "bulk", null, 7, 2.04, 2.15, 9.2, 2.73], ["O", "bulk", null, 4, 2.14, 2.2, 12.2, -1.36], ["O", "bulk", null, 3, 2.04, 2.08, 13.2, -1.36]]}, "band_edges_eV": {"about": "The bicrystal's levels are of its sampled k-points alone, which can miss their extremes by tenths of an eV, and a level within about 0.05 eV of an edge can't be told from it. The grains' edges are the perfect crystal's, aligned by the potentials at the atoms in their middles, and where the grains differ, the edge nearer to midgap is taken, and their offset alone narrows the cell's gap. A level beyond its edge, or a gap wider than the crystal's, comes from that sampling or the thin grains, and means only that no level was found in the gap there.", "r²SCAN": {"gap": 4.59, "the_perfect_crystal's_gap": 4.59, "highest_filled_level_over_the_valence_edge": -0.01, "lowest_empty_level_over_the_conduction_edge": 0.11, "upper_grain's_edges_over_the_lower's": 0.12}, "HSE06": {"gap": 5.67, "the_perfect_crystal's_gap": 5.71, "highest_filled_level_over_the_valence_edge": -0.01, "lowest_empty_level_over_the_conduction_edge": 0.08, "upper_grain's_edges_over_the_lower's": 0.14}, "PBEsol": {"gap": 4.07, "the_perfect_crystal's_gap": 3.97, "highest_filled_level_over_the_valence_edge": -0.03, "lowest_empty_level_over_the_conduction_edge": 0.19, "upper_grain's_edges_over_the_lower's": 0.12}}, "r²SCAN_other_forms": [{"repeat_in_coincidence_cells": 2, "boundary_energy_J_m2": 1.063, "excess_volume_A3_per_A2": -0.01}, {"repeat_in_coincidence_cells": 2, "boundary_energy_J_m2": 1.09, "excess_volume_A3_per_A2": 0.02}], "r²SCAN_structure": {"about": "The relaxed bicrystal, in Cartesian Å. One boundary lies at z = 15.72, and the other at about -1.", "cell": [[6.728, 0.0, 0.0], [3.224, 6.527, 0.0], [3.035, 1.275, 31.442]], "atoms": ["O 1.64 0.70 0.04", "O 6.51 3.79 0.26", "O 9.49 5.94 0.46", "Hf 6.44 1.58 0.52", "Hf 4.77 5.14 0.73", "Hf 8.28 4.45 1.13", "O 3.48 3.58 1.23", "Hf 3.26 1.54 1.24", "O 6.70 5.90 1.58", "O 8.00 2.43 1.83", "O 5.22 1.62 2.14", "O 4.50 5.59 2.79", "O 8.44 4.75 3.17", "O 3.03 1.33 3.41", "Hf 6.43 5.67 3.70", "O 6.27 3.63 3.82", "Hf 8.22 2.71 3.97", "Hf 4.98 2.07 4.14", "O 6.93 1.18 4.32", "Hf 3.24 5.68 4.40", "O 3.47 3.48 4.71", "O 7.97 6.57 4.91", "O 5.16 5.78 5.29", "O 8.02 3.17 5.96", "O 5.21 2.35 6.33", "O 9.72 5.45 6.55", "Hf 3.23 3.26 6.86", "O 3.04 1.22 6.97", "Hf 4.99 0.33 7.10", "Hf 4.97 6.20 7.30", "O 6.91 5.31 7.43", "Hf 6.72 3.27 7.54", "O 6.96 1.08 7.85", "O 4.74 4.18 8.07", "O 8.66 3.36 8.44", "O 4.79 0.75 9.11", "O 5.20 6.49 9.49", "O 6.48 3.04 9.69", "Hf 6.72 0.85 10.00", "O 9.75 5.35 10.08", "Hf 4.97 4.46 10.26", "Hf 8.46 3.82 10.43", "O 3.68 2.90 10.58", "Hf 3.52 0.86 10.70", "O 6.93 5.20 10.98", "O 8.24 1.77 11.23", "O 5.46 0.94 11.61", "O 4.73 4.91 12.26", "O 8.68 4.10 12.57", "O 3.25 0.63 12.82", "Hf 6.69 4.99 13.16", "O 6.48 2.95 13.17", "Hf 8.40 2.08 13.27", "Hf 5.19 1.39 13.67", "Hf 3.51 4.95 13.88", "O 7.19 0.58 13.93", "O 3.45 2.74 14.14", "O 8.31 5.83 14.36", "O 5.42 5.20 14.72", "O 5.34 2.23 15.53", "O 8.09 3.24 15.75", "O 10.19 4.59 16.07", "O 6.76 6.89 16.20", "Hf 3.39 2.43 16.35", "Hf 8.24 5.40 16.52", "Hf 4.93 5.99 16.73", "O 9.67 6.85 16.93", "Hf 6.65 2.39 17.01", "O 6.38 4.57 17.31", "O 8.57 1.50 17.56", "O 4.62 2.53 17.95", "O 8.58 4.83 18.49", "O 4.64 5.68 18.87", "O 6.84 2.59 19.18", "Hf 6.62 4.78 19.45", "O 6.82 6.83 19.51", "Hf 8.36 1.18 19.69", "Hf 4.87 1.86 19.89", "O 2.91 2.73 20.09", "Hf 9.85 4.77 20.10", "O 9.61 6.95 20.42", "O 5.10 3.88 20.66", "O 7.91 4.71 21.01", "O 11.80 7.22 21.68", "O 4.64 1.56 22.06", "O 10.09 4.98 22.27", "Hf 9.85 7.17 22.57", "O 6.82 2.68 22.65", "Hf 4.87 3.58 22.84", "Hf 8.12 4.23 23.00", "O 6.16 5.12 23.19", "Hf 6.36 7.16 23.27", "O 9.63 2.82 23.57", "O 8.34 6.24 23.78", "O 11.14 7.11 24.16", "O 5.07 3.09 24.83", "O 7.89 3.92 25.18", "O 6.60 7.38 25.42", "Hf 9.87 3.04 25.74", "O 10.08 5.07 25.75", "Hf 8.12 5.94 25.95", "Hf 11.36 6.62 26.15", "O 9.39 7.50 26.34", "Hf 6.37 3.02 26.39", "O 6.15 5.21 26.67", "O 8.34 2.12 26.97", "O 4.41 2.98 27.35", "O 8.37 5.27 27.89", "O 11.15 6.30 28.29", "O 6.61 3.23 28.53", "Hf 6.33 5.41 28.83", "O 6.54 7.48 28.91", "Hf 8.05 1.82 29.11", "Hf 4.75 2.41 29.32", "Hf 9.60 5.37 29.49", "O 9.45 7.44 29.64", "O 9.53 3.21 29.77", "O 4.90 4.57 30.09", "O 7.65 5.57 30.31", "O 7.56 2.60 31.12"]}, "run_times": ["search for the boundary's low forms, on the learned potential NEP89 (in LAMMPS) and the learned potential PET-MAD, 2 runs: 1,281 to 1,308 s each on 16 vCPUs (AMD EPYC).", "r²SCAN relaxation of the bulk, in our DFT code (12 atoms): 27 s on 16 vCPUs (AMD EPYC).", "r²SCAN relaxation of one form of the boundary, with single points of it and of the perfect crystal, in our DFT code, 3 runs (120 to 132 atoms): 96 to 162 s each on 16 vCPUs (AMD EPYC).", "r²SCAN relaxation of one form of the boundary, with single points of it and of the perfect crystal, in our DFT code, 2 runs (240 to 264 atoms): 197 to 224 s each on 32 vCPUs (AMD EPYC).", "choice of the supercell (360 atoms): 1 s on 16 vCPUs (AMD EPYC).", "r²SCAN relaxation of the boundary's supercell, in our DFT code, 2 runs (360 atoms): 72 to 152 s each on 16 vCPUs (AMD EPYC).", "search for the weakest cut, on the learned potential PET-MAD (120 atoms): 119 s on 16 vCPUs (Intel Xeon).", "r²SCAN relaxation and single point of the cleaved cell, in our DFT code (120 atoms): 444 s on 16 vCPUs (AMD EPYC).", "r²SCAN single points of the bicrystal and the perfect crystal, in our DFT code (120 atoms): 321 s on 16 vCPUs (AMD EPYC).", "HSE06 relaxation of the bulk, in our DFT code (12 atoms): 187 s on 16 vCPUs (AMD EPYC).", "HSE06 single points of the bicrystal and the perfect crystal, in our DFT code (120 atoms): 92 s on one H200.", "HSE06 single point of the cleaved cell, in our DFT code (120 atoms): 78 s on one H200.", "PBEsol relaxation of the bulk, in our DFT code (12 atoms): 27 s on 16 vCPUs (AMD EPYC).", "PBEsol single points of the bicrystal and the perfect crystal, in our DFT code (120 atoms): 100 s on 16 vCPUs (AMD EPYC).", "PBEsol single point of the cleaved cell, in our DFT code (120 atoms): 151 s on 16 vCPUs (AMD EPYC).", "r²SCAN single points of the bicrystal and the perfect crystal, in our DFT code, 2 runs (240 to 264 atoms): 532 to 651 s each on 32 vCPUs (AMD EPYC)."]}